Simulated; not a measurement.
{"formula": "Li5TaO5", "space_group": "C2/c", "property": "spin–orbit splittings at the band edges", "method": {"name": "r²SCAN with spin–orbit coupling", "program": "dft", "known_error": "In our tests on 11 semiconductors with no atom heavier than tellurium, r²SCAN's split-off energies were typically 5% under the measured ones (in Carrier and Wei, arXiv:cond-mat/0403409), while its gaps are usually too narrow, and its spin splittings have had only one test against measurement (Sakano et al., arXiv:1205.3005)."}, "notes": ["The bands, and so the gap, were made self-consistent with spin–orbit coupling, with no atom moved.", "The crystal has an inversion, which with time reversal keeps every level twofold, so no band's spins are split.", "Coordinates of k are in the reciprocal axes of the conventional cell.", "The remaining notes are on the crystal's structure and ground state.", "In a wide-gap oxide of Ti, V, Nb, Ta, Mo or W, the gap in r²SCAN is typically 0 to 15% below the measured edge of absorption, by our tests."], "caution": "The crystal's structure or ground state is in some doubt; see the notes after the results.", "values": {"r²SCAN_gap_without_the_coupling_eV": 4.42, "r²SCAN_gap_with_the_coupling_eV": 4.42, "valence_top_at": "near k = (0.01, 0.76, −0.38)", "conduction_bottom_at": "Γ", "valence_spin_splitting_meV": 0, "valence_spin_splitting_coefficient_α_eV_Å": 0, "conduction_spin_splitting_meV": 0, "conduction_spin_splitting_coefficient_α_eV_Å": 0}, "structure": {"cell": {"a": 5.664, "b": 9.209, "c": 8.971, "beta": 104.5}, "sites": [["Li", "4e", 0, 0.1703, 0.25], ["Li", "8f", 0.1243, 0.3256, 0.0601], ["Li", "8f", 0.1583, 0.1148, 0.5415], ["Ta", "4e", 0, 0.5875, 0.25], ["O", "4e", 0, 0.3855, 0.25], ["O", "8f", 0.1586, 0.3312, 0.6061], ["O", "8f", 0.1871, 0.1127, 0.0883]], "relaxed_in": "r²SCAN", "starting_structure": "a calculated one from the Materials Project"}, "ground_state": {"method": "r²SCAN", "program": "dft", "energy_above_hull_meV_per_atom": 42, "magnetic_order": "none"}, "notes_on_the_results": {"notes": ["Without the coupling, neither edge is a threefold level that lies clear of the other bands, so no split-off energy is given.", "The remaining notes are on the crystal's structure and ground state.", "Another structure of this formula, one from the Materials Project in space group C2/m, lies 38 meV per atom below the crystal."]}, "run_times": {"this_property": ["r²SCAN+SOC single point with band energies (22 atoms, 45 k-points, with a search for the band edges over many further k-points): 16 s on 16 vCPUs (AMD EPYC)."]}}